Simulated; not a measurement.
{"formula": "La4Zn2GaAl", "space_group": "R-3m", "property": "orbital make-up of the electronic states", "method": {"name": "r²SCAN, with Löwdin's projections of the states", "program": "our DFT code", "known_error": "In our tests on 61 crystals, our DFT code and VASP agreed within 0.05 eV on a centre and 1 point on a share nine times in ten, but another choice of orbitals often changes a share by 10 to 60% of itself, and typically moves a centre by 0.1 eV, or by 0.3 for an early metal's d and 0.7 for a metal's p."}, "notes": ["Our DFT code projects the states on free atoms' orbitals, made orthogonal by Löwdin's method, and our own script averages over energy, so counts and shares are approximate.", "A shell's centre is the mean energy of the middle 80% of its filled states, over all its element's atoms, and its marks are the means around their 10% and 90% points. Its count includes its share of the bonds, so a formally empty shell has one too.", "In our tests against measurement (in arXiv:1505.05245 and arXiv:2007.11150), r²SCAN put the d states of Zn and Cd 1.6 to 3.2 eV too high.", "Energies are from the Fermi level, and states are counted down to −12 eV, or −17 for La 5d, Zn 3d, Ga 4s, Ga 4p and Al 3p. A shell may have gaps between its marks, so its centre is a mean and needn't be a level. Weight in a distant band can pull a mark far out, and the centre too.", "Densities of states are of both spins, and are converged to about 5%, except beside narrow peaks and in dips. Those at the Fermi level are averaged over about 0.1 eV, so beside a steep edge they take in its tail.", "The rest of the states lies in shells that aren't named, such as most elements' outer s, or in no orbital, as between the atoms. Most metals' empty p shells aren't projected on, so their neighbours' counts and shares take in part of that weight.", "The d shell of La is wide enough to take in part of the neighbours' states, so its weight in the filled states and at the Fermi level can be too high.", "The f shell of La is empty in the free atom, so its count is mixed in from other states, and its weight in the filled states and at the Fermi level depends much on the projection."], "structure": {"cell": {"a": 5.343, "c": 26.202}, "sites": [["La", "6c", 0, 0, 0.1233], ["La", "6c", 0, 0, 0.3734], ["Zn", "6c", 0, 0, 0.246], ["Ga", "3a", 0, 0, 0], ["Al", "3b", 0, 0, 0.5]], "relaxed_in": "r²SCAN", "starting_structure": "a calculated one from the Alexandria database"}, "values": {"filled_shells": {"La 5d": {"electrons_per_atom": 2.4, "centre_eV": -1.66, "lower_mark_eV": -4.7, "upper_mark_eV": -0.2}, "La 4f": {"electrons_per_atom": 0.2, "centre_eV": -0.91, "lower_mark_eV": -3.4, "upper_mark_eV": -0.1}, "Zn 3d": {"electrons_per_atom": 9.9, "centre_eV": -7.23, "lower_mark_eV": -7.3, "upper_mark_eV": -7.2}, "Ga 4s": {"electrons_per_atom": 1.2, "centre_eV": -5.78, "lower_mark_eV": -6.4, "upper_mark_eV": -4.3}, "Ga 4p": {"electrons_per_atom": 2.2, "centre_eV": -1.2, "lower_mark_eV": -2.9, "upper_mark_eV": -0.3}, "Al 3p": {"electrons_per_atom": 2.2, "centre_eV": -1.24, "lower_mark_eV": -3.2, "upper_mark_eV": -0.3}}, "states_at_the_fermi_level_per_eV_per_atom": 0.9, "mean_states_per_eV_per_atom_in_ranges_from_the_fermi_level": {"−1.5 to 0 eV": 0.87, "−0.3 to 0 eV": 1.0, "0 to 0.3 eV": 0.74, "0 to 1.5 eV": 0.99}, "shares_at_the_fermi_level_percent": {"La 5d": 68, "Ga 4p": 7, "La 4f": 7, "Al 3p": 6, "Ga 4s": 1, "the rest": 12}, "states_at_the_fermi_level_per_eV_per_atom_of_its_element": {"La 5d": 1.23, "La 4f": 0.12, "Zn 3d": 0.013, "Ga 4s": 0.04, "Ga 4p": 0.49, "Al 3p": 0.44}}, "ground_state": {"method": "r²SCAN", "program": "our DFT code", "energy_above_hull_meV_per_atom": 32, "magnetic_order": "none"}, "notes_on_the_results": {"notes": ["Within 1.5 eV of the Fermi level the density of states, per eV and atom and averaged over about 0.1 eV, is highest (2.01) at +1.10 eV. Within 1.5 eV of the Fermi level it is lowest (0.25) at +0.55 eV."]}, "run_times": {"this_property": ["Our DFT code, r²SCAN single point with density of states (8 atoms, 8×8×8 k-mesh, 15×15×15 k-mesh for the density of states): 36 s on 16 vCPUs (AMD EPYC)."]}}